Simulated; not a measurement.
{"formula": "Ti3P", "space_group": "P4_2/n", "property": "orbital make-up of the electronic states", "method": {"name": "r²SCAN, with Löwdin's projections of the states", "program": "our DFT code", "known_error": "In our tests on 61 crystals, our DFT code and VASP agreed within 0.05 eV on a centre and 1 point on a share nine times in ten, but another choice of orbitals often changes a share by 10 to 60% of itself, and typically moves a centre by 0.1 eV, or by 0.3 for an early metal's d and 0.7 for a metal's p."}, "notes": ["Our DFT code projects the states on free atoms' orbitals, made orthogonal by Löwdin's method, and our own script averages over energy, so counts and shares are approximate.", "A shell's centre is the mean energy of the middle 80% of its filled states, over all its element's atoms, and its marks are the means around their 10% and 90% points. Its count includes its share of the bonds, so a formally empty shell has one too.", "Energies are from the Fermi level, and states are counted down to −17 eV. A shell may have gaps between its marks, so its centre is a mean and needn't be a level. Weight in a distant band can pull a mark far out, and the centre too.", "Densities of states are of both spins, and are converged to about 5%, except beside narrow peaks and in dips. Those at the Fermi level are averaged over about 0.1 eV, so beside a steep edge they take in its tail.", "The rest of the states lies in shells that aren't named, such as most elements' outer s, or in no orbital, as between the atoms. Most metals' empty p shells aren't projected on, so their neighbours' counts and shares take in part of that weight."], "caution": "The crystal's structure or ground state is in some doubt; see the notes after the results.", "values": {"filled_shells": {"Ti 3d": {"electrons_per_atom": 3.0, "centre_eV": -1.42, "lower_mark_eV": -4.6, "upper_mark_eV": -0.3}, "P 3p": {"electrons_per_atom": 3.9, "centre_eV": -4.39, "lower_mark_eV": -5.7, "upper_mark_eV": -2.8}}, "states_at_the_fermi_level_per_eV_per_atom": 0.61, "mean_states_per_eV_per_atom_in_ranges_from_the_fermi_level": {"−1.5 to 0 eV": 1.12, "−0.3 to 0 eV": 0.87, "0 to 0.3 eV": 0.67, "0 to 1.5 eV": 0.84}, "shares_at_the_fermi_level_percent": {"Ti 3d": 90, "P 3p": 2, "the rest": 8}, "states_at_the_fermi_level_per_eV_per_atom_of_its_element": {"Ti 3d": 0.74, "P 3p": 0.041}}, "structure": {"origin_choice": 2, "cell": {"a": 9.935, "c": 4.981}, "sites": [["Ti", "8g", 0.0338, 0.5695, 0.2393], ["Ti", "8g", 0.1103, 0.2211, 0.0317], ["Ti", "8g", 0.1425, 0.6665, 0.7141], ["P", "8g", 0.0437, 0.2082, 0.5367]], "relaxed_in": "r²SCAN", "starting_structure": "a calculated one from the Materials Project"}, "ground_state": {"method": "r²SCAN", "program": "our DFT code", "energy_above_hull_meV_per_atom": 0, "magnetic_order": "antiferromagnetic"}, "notes_on_the_results": {"notes": ["Within 1.5 eV of the Fermi level the density of states, per eV and atom and averaged over about 0.1 eV, is highest (1.36) at −0.80 eV. It stays above half of that from −1.93 to −0.03 eV, which reaches beyond those 1.5 eV. Within 1.5 eV of the Fermi level it is lowest (0.59) at +0.05 eV.", "The remaining notes are on the crystal's structure and ground state.", "Only some starts reach its moments, and DFT often gives such a metal moments that the real one lacks, so this one's may not be real."]}, "run_times": {"this_property": ["Our DFT code, r²SCAN single point with density of states (32 atoms, 112 k-points, 637-point k-mesh for the density of states, spin-polarised): 7.1 min on 16 vCPUs (AMD EPYC)."]}}